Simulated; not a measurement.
{"film": "amorphous In–Ga–Zn oxide (In:Ga:Zn = 4:2:3)", "defect": "one added Cl", "series": "Added Cl atoms in amorphous In–Ga–Zn oxide (In:Ga:Zn = 4:2:3), from site to site", "method": "Plane-wave PAW DFT in our DFT code, at the one k-point (¼, ¼, ¼) and at the film's own fixed lattice. r²SCAN found the structures, with the middle of a smooth cutoff at 330 eV in the searches and then at 540 eV. HSE06, DD-PBE0 and HISS are single points at those structures, at 510 eV. DD-PBE0 has 1/ε∞ = 0.267 of exact exchange, by the film's calculated ε∞, and HISS is a double range-separated hybrid. An even number of electrons was relaxed without spin, and then tested for a lower magnetic state in r²SCAN, but not in the hybrids. \"HSE06, relaxed\" is no single point, but has each structure converged again in HSE06. At each charge DFT relaxed starting structures about the site. Where a first round of those gave a form of the wanted sort, with an even number of electrons, a learned potential proposed more. The lowest form of that sort was taken, which needn't be the lowest in the cell. Where hops were searched, it then settled, step by step, into any lower minimum that it reaches with its charge kept, either over less than 0.2 eV or, if that minimum is no hop away, by a way no higher than its lowest hop. The film wasn't annealed about it. Only the ion Cl⁻ was searched, between the film's atoms or in the place of an O that it pushes out. The first starts lay within about 3.5 Å of the chosen O, and were followed wherever they relaxed to. A formation energy has the Fermi level at the same method's conduction edge, counts Cl from ½Cl₂ at rest, and has Kumagai and Oba's correction for a charge's images. The edges are from a 2×2×2 mesh through Γ. Electrons that spread over more than a quarter of the atoms are the band's, and give no value. Atoms' charges and spins, lengths and harmonic wavenumbers are r²SCAN's, the last with all but the defect's own atoms held. A free energy adds the ideal gases, those atoms' modes and an O₂'s spin states, less the chosen O's three modes for each O of the film that those atoms include or replace, and no other change in the film's vibrations or edges. To see whether the glass itself had relaxed, each of r²SCAN's forms was undone and relaxed, which can miss a gain. A form one hop away wasn't, and may include one. It's the end of a hop that was recorded, and others may end lower. In, Ga and Zn count as bonded to O, F or N within 2.65, 2.35 and 2.5 Å, and to Cl within 0.35 more. Two anions are bonded within 2.1 Å, or 2.3 with Cl. A metal's count of O leaves out an added O₂. Its bond to O is broken or made if it passes that length by 0.15 Å on both sides. Coordinates are in Å from the middle of the defect's anions, or from the O that has most of a lone hole, as are a form's distances to the chosen site and to other forms. The film's change leaves out any atom that is added or taken out, with its bonds.", "film's_making": "The film is modelled by 6 cubic, periodic and stoichiometric cells of 168 atoms, with no surface and no hydrogen of their own. A learned potential cooled each from a melt, at 10 K/ps from 1,900 to 700 K, at no pressure. 2 more of this film's cells were dropped for beginning to crystallise. r²SCAN relaxed the cells to zero pressure, though a cube keeps a shear stress of about 1 GPa, and aged them: it put a vacancy (neutral, and +2) or a proton at each O, or a hydride beside each metal atom, relaxed, undid that and relaxed again, and kept any form that was over 0.04 eV lower with no O–O or metal–metal bond. A wider search can still find lower ones. A sputtered or ALD film isn't made so, and its structure may differ.", "known_errors": "At 30 sites of ten such defects in three compositions, r²SCAN's search was repeated with up to twice the starts and other random shakes. Of their 55 forms, 51 kept their energy within 0.05 eV. The other four differed by 0.3 to 0.5 eV (20 to 35% of r²SCAN's mean gap), two each way, so a search can miss a lower form. In cells four times as large, relaxed again in r²SCAN at the lower cutoff and with no new search, 55 formation energies moved by 0.13 eV, and 39 levels by 0.12 (root mean squares; both about 9% of that gap). Those of charged added O, of two holes and of two trapped electrons moved by up to 0.5. At the same structures, 16 r²SCAN levels differed in VASP by 0.04 eV, and 47 formation energies by 0.08 (root mean squares; 3 and 6% of that gap).", "lab_check": "No energy or level of this defect in an amorphous film was compared with a measurement, so those and their trends with composition are unchecked. In crystals, the enthalpies of making ZnCl₂, GaCl₃ and InCl₃ from their metals' oxides and Cl₂, with O₂ given off, were compared with measured ones, at 298 K and with r²SCAN's harmonic modes. HSE06's were 0.06 eV off for each Cl (a root mean square; 25% of these small enthalpies), within our bar of 0.2 eV, r²SCAN's 28%, DD-PBE0's 24% and HISS's 9%. HSE06's changes between metals were off by 12% of the measured changes, within our bar of 50%. None has dispersion, which would lower these open crystals, so errors may cancel there. HSE06's gap of amorphous InGaZnO₄ is 21% under measured ones, and DD-PBE0's and HISS's are 8 to 9% over.", "cell": {"atoms": "In32 Ga16 Zn24 O96", "side_Å": 13.03, "film's_density_g/cm³": 6.04}, "site": "cell 6, site 152, an O that was chosen at random, apart from its cell's others", "cell's_gap_eV": {"r²SCAN": 1.01, "HSE06": 2.14, "DD-PBE0": 3.0, "HISS": 3.04, "HSE06, relaxed": 2.21}, "calculated_static_permittivity_in_the_correction": 13.1, "charges": [{"charge": "−1", "starting_structures": "45", "it_is": "a chloride ion", "its_anions": [{"atom": "Cl", "its_metals_(and_how_many_O_each_has)": "Zn at 2.39 Å (4 O), In at 2.78 Å (4 O), In at 2.82 Å (5 O)", "Bader_charge_e": -0.68}], "from_the_chosen_site_Å": 4.27, "film's_change": {"furthest_move": "O by 0.80 Å", "move_over_0.5_Å": "1 O", "bonds_made": "1 In–O and 1 Zn–O"}, "atoms_within_3.5_Å_xyz": "Cl 0.00 0.00 0.00; Zn 1.65 -1.73 0.03; In 1.99 1.51 1.21; In 1.38 0.97 -2.26; O -2.79 0.19 -0.55; O 1.77 -1.14 -2.08; O 2.56 -0.42 1.61; Zn -1.99 1.71 -1.58; O 1.94 2.38 -0.69; O 0.08 -0.61 3.16; O -0.31 2.43 -2.16; O 0.47 2.07 2.48; O 0.39 -3.21 -0.59", "its_own_atoms'_wavenumbers_cm⁻¹": [234, 170, 156], "formation_energy_eV": {"r²SCAN": -1.46, "HSE06": -1.29, "DD-PBE0": -1.7, "HISS": -1.83, "HSE06, relaxed": -1.33}, "of_which_the_images'_correction_in_r²SCAN_eV": 0.09, "to_add_for_a_free_energy_eV": {"against": "1 bar of Cl₂", "100 °C": 0.34}}], "note_on_the_runs": "A run of rough relaxations has up to four, with the time of all and the steps of the longest.", "run_times": ["rough r²SCAN relaxations of a search, in our DFT code, 13 runs (168 to 169 atoms): 98 to 1,025 s each on 4 vCPUs (AMD EPYC, Intel Xeon).", "relaxations with a learned potential, and not DFT (169 atoms): 7 s on one shared H100.", "r²SCAN relaxation and single point, in our DFT code, 2 runs (168 to 169 atoms): 218 to 242 s each on 8 vCPUs (AMD EPYC).", "single points in HSE06, DD-PBE0, HISS, with the search for lower states, in our DFT code (169 atoms): 44 s on one H100.", "HSE06 relaxation and single point, in our DFT code, 2 runs (168 to 169 atoms): 25 s each on one H100.", "r²SCAN force constants by finite differences, in our DFT code, 2 runs (168 to 169 atoms): 266 to 630 s each on 8 vCPUs (AMD EPYC, Intel Xeon).", "the molecule Cl₂ in each method, with its modes, in our DFT code (2 atoms): 168 s on 8 vCPUs (AMD EPYC).", "rough r²SCAN relaxations of a search, in our DFT code (168 atoms): 51 s on 8 vCPUs (AMD EPYC).", "single points in HSE06, DD-PBE0, HISS, with the search for lower states, in our DFT code (168 atoms): 53 s on one H200.", "single points in r²SCAN, HSE06, DD-PBE0, HISS, with the search for lower states, in our DFT code (168 atoms): 136 s on one H200.", "single points in HSE06, with the search for lower states, in our DFT code (168 atoms): 36 s on one H200."]}